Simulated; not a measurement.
{"formula": "Sr2NiH5", "space_group": "I4mm", "property": "orbital make-up of the electronic states", "method": {"name": "r²SCAN, with Löwdin's projections of the states", "program": "our DFT code", "known_error": "In our tests on 61 crystals, our DFT code and VASP agreed within 0.05 eV on a centre and 1 point on a share nine times in ten, but another choice of orbitals often changes a share by 10 to 60% of itself, and typically moves a centre by 0.1 eV, or by 0.3 for an early metal's d and 0.7 for a metal's p."}, "notes": ["Our DFT code projects the states on free atoms' orbitals, made orthogonal by Löwdin's method, and our own script averages over energy, so counts and shares are approximate.", "A shell's centre is the mean energy of the middle 80% of its filled states, over all its element's atoms, and its marks are the means around their 10% and 90% points. Its count includes its share of the bonds, so a formally empty shell has one too.", "Energies are from the valence-band top, and states are counted down to −12 eV. A shell may have gaps between its marks, so its centre is a mean and needn't be a level. Weight in a distant band can pull a mark far out, and the centre too.", "The shares of the highest filled and the lowest empty state are means over any states that are degenerate with them. Those within 0.3 eV can differ, since a flatter band nearby can outweigh that state.", "The rest of the states lies in shells that aren't named, such as most elements' outer s, or in no orbital, as between the atoms. Most metals' empty p shells aren't projected on, so their neighbours' counts and shares take in part of that weight.", "The empty d shell of Sr is projected on for the shares, and not for the counts.", "The d shell of Sr is wide enough to take in part of the neighbours' states, so its weight in the filled states can be too high.", "The remaining notes are on the crystal's structure and ground state.", "r²SCAN can choose the wrong magnetic order, or give one to a crystal that really has none."], "caution": "The crystal's structure or ground state is in some doubt; see the notes after the results.", "values": {"filled_shells": {"Ni 3d": {"electrons_per_atom": 8.9, "centre_eV": -2.4, "lower_mark_eV": -4.7, "upper_mark_eV": -1.0}, "H 1s": {"electrons_per_atom": 1.5, "centre_eV": -4.5, "lower_mark_eV": -6.7, "upper_mark_eV": -1.9}}, "shares_within_0.3_eV_of_the_valence_band_top_percent": {"Ni 3d": 36, "Sr 4d": 32, "H 1s": 27, "the rest": 5}, "shares_within_0.3_eV_of_the_conduction_band_bottom_percent": {"Sr 4d": 52, "Ni 3d": 30, "H 1s": 9, "the rest": 9}, "shares_of_the_highest_filled_state_percent": {"Ni 3d": 35, "H 1s": 32, "Sr 4d": 30, "the rest": 2}, "shares_of_the_lowest_empty_state_percent": {"Sr 4d": 39, "Ni 3d": 37, "H 1s": 14, "the rest": 11}}, "structure": {"cell": {"a": 5.283, "c": 7.389}, "sites": [["Sr", "4b", 0, 0.5, 0], ["Ni", "2a", 0, 0, 0.2359], ["H", "2a", 0, 0, 0.0153], ["H", "8c", 0.2172, 0.2172, 0.2591]], "relaxed_in": "r²SCAN", "starting_structure": "a calculated one, made by putting other elements into a structure from the Materials Project or the Crystallography Open Database and relaxing it with the learned potential PET-OMat"}, "ground_state": {"method": "r²SCAN", "program": "our DFT code", "energy_above_hull_meV_per_atom": 18, "magnetic_order": "antiferromagnetic"}, "notes_on_the_results": {"notes": ["The remaining notes are on the crystal's structure and ground state.", "Calculated moments can open a gap as narrow as this crystal's in one that is really a metal, as r²SCAN's do in TaSe₂, though a real gap may also be wider."]}, "run_times": {"this_property": ["Our DFT code, r²SCAN single point with density of states, 2 runs (16 atoms, 144 k-points, 968-point k-mesh for the density of states, spin-polarised): 54 to 83 s each on 16 vCPUs (Intel Xeon).", "Of these, the runs added for the analysis of the shells (methods run: r²SCAN) used 22 vCPU-minutes.", "Of these, the runs added for the analysis of the band edges (methods run: r²SCAN) used 14 vCPU-minutes.", "A calculation may also rest on runs that weren't added for it."]}}